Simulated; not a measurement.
{"property": "energy of a planar fault", "host": "ZnTe", "host_structure": "zinc-blende", "fault": "antiphase boundary on (1 1 0)", "condition": "+3% of normal strain", "series": ["The antiphase boundary on (1 1 0) in zinc-blende ZnTe, by normal strain"], "definition": "The energy is the excess over the perfect crystal, for each unit of the fault's area. The two elements change places across the boundary, so that as built like atoms bond, as many of each. As it relaxed, its two sides moved 0.6 Å sideways from the ideal structure's. The strain lies along the normal, with the plane's lattice held, and the crystal free to shear. Every functional's energy is at r²SCAN's constant normal stress, and counts the work done against that, which is most of the strain's effect, so their agreement on it says little.", "method": "r²SCAN, with plane waves and PAW, in a periodic cell of 56 atoms with no vacuum, and two boundaries in its 63 Å. Its structure was searched for in the unstrained neutral crystal. The learned potential PET-MAD relaxed 4 shaken starts, and 4 in cells doubled in the plane. r²SCAN relaxed the ideal structure, the potential's lowest and a shake of the best, with the atoms and the cell's third vector free. No atom was added or removed. The best was then shaken and relaxed again with the normal strain, so a quite different form that this favours would be missed. The plane waves faded out smoothly about a cutoff of 360 eV, with Gaussian smearing of 0.01 eV, and energies are taken to zero width. It was relaxed on 6×5×1 k-points, and its energy is on 11×8×1. The DFT code's search for lower electronic states ran on each final structure, and included magnetic ones. HSE06, PBEsol and LDA repeated it as single points on r²SCAN's structures, at 300, 300 and 300 eV. The structures were scaled by 0.992 for PBEsol and 0.981 for LDA, which brings the pure host to that functional's own volume. HSE06 took the coarser mesh, and its energies add r²SCAN's change from that to the finer one. TASK gave band edges alone. There is no spin–orbit coupling, and no vibration or temperature. Neighbours are listed out to 3.23 Å, or to 1.22 times the nearest one's distance if that is more.", "known_errors": "Boundaries of this sort haven't been checked against measurements. Cells half as long again moved 14 faults' energies by 1.2 mJ/m² (0.5%) on average, and at most by 9 (2.5%). A search with about three times the starts changed none of 19 boundaries drawn at random. The effect of strain or of carriers hasn't been checked against measurements.", "fault_energy_mJ_per_m2": {"r2SCAN": 1155, "HSE06": 1204, "PBEsol": 1052, "LDA": 1093}, "agreement": "The methods agree on the sign. They span 152, or 13% of their mean size.", "band_edges": {"about": "These are one-electron levels of the repeated cell, with no exciton. Each shift is from the perfect crystal's edge, aligned by the atoms' potentials midway between faults, and a narrowing over the gap means that the bands overlap. r²SCAN looked for the edges at the crystal's valleys and along lines of the plane's zone, and the other functionals took its best k-points, which are in the cell's first two reciprocal vectors. A share is a level's within 4 Å of a fault's middle, where 29% of the atoms lie. A level that the fault binds weakly or repels depends on the faults' spacing. A shift away from the gap comes from the repetition, and a lone fault has none. Against 12 measured falls of an exciton's energy at stacking faults, HSE06's narrowing had a median error of 23% (0.03 eV). It was within 15% for six of seven faults in 4H-SiC and 78% too large for the (4,1) fault, and 31 to 52% too small in GaN, ZnO and GaAs. Other boundaries' levels weren't checked. Cells half as long again moved five narrowings by 0.02 eV (14%) on average, and more than doubled 3C-SiC's, which is polar.", "HSE06": {"perfect_gap_eV": 2.004, "narrowing_eV": 0.955, "last_filled_level": {"shift_eV": 0.467, "share_near_a_fault": 0.71, "k_in_the_plane": [0.05, 0.0]}, "first_empty_level": {"shift_eV": -0.488, "share_near_a_fault": 0.66, "k_in_the_plane": [0.0, 0.0]}}, "r2SCAN": {"perfect_gap_eV": 1.571, "narrowing_eV": 0.913, "last_filled_level": {"shift_eV": 0.412, "share_near_a_fault": 0.7, "k_in_the_plane": [0.05, 0.0]}, "first_empty_level": {"shift_eV": -0.5, "share_near_a_fault": 0.67, "k_in_the_plane": [0.0, 0.0]}}, "TASK": {"perfect_gap_eV": 2.432, "narrowing_eV": 1.447, "last_filled_level": {"shift_eV": 0.546, "share_near_a_fault": 0.75, "k_in_the_plane": [0.0, 0.0]}, "first_empty_level": {"shift_eV": -0.9, "share_near_a_fault": 0.8, "k_in_the_plane": [0.0, 0.0]}}, "agreement_on_the_narrowing": "The methods agree on the sign. They span 0.534, or 48% of their mean size."}, "at_the_fault_r2SCAN": {"energy_for_each_cell_of_the_plane_meV": 1905.2, "area_of_that_cell_ang2": 26.43, "on_the_coarser_mesh_mJ_per_m2": 1154, "expansion_along_the_normal_ang": 0.159, "nearest_inequivalent_atoms": [{"element": "Te", "height_ang": -3.43, "neighbours_ang": "2 Zn at 2.647, 1 Zn at 2.667, 1 Zn at 2.747", "bader_charge_e": -0.62}, {"element": "Zn", "height_ang": -3.42, "neighbours_ang": "2 Te at 2.647, 1 Te at 2.699, 1 Te at 2.764", "bader_charge_e": 0.6}, {"element": "Te", "height_ang": -1.26, "neighbours_ang": "1 Zn at 2.764, 2 Zn at 2.771, 1 Te at 2.825", "bader_charge_e": -0.32}, {"element": "Zn", "height_ang": -0.94, "neighbours_ang": "1 Zn at 2.359, 1 Te at 2.747, 2 Te at 2.771", "bader_charge_e": 0.34}]}, "perfect_crystal_r2SCAN": {"space_group": "F-43m (216)", "unstrained_cell_to_which_the_indices_refer": {"a_ang": 6.114, "b_ang": 6.114, "c_ang": 6.114, "alpha": 90.0, "beta": 90.0, "gamma": 90.0}, "bulk_modulus_at_fixed_shape_and_sites_GPa": 50, "unstrained_gap_eV": 1.8, "stress_xx_yy_zz_GPa_tension_positive": [0.6, 1.1, 2.5], "atoms": [{"element": "Zn", "neighbours_ang": "2 Te at 2.663, 2 Te at 2.686", "bader_charge_e": 0.62}, {"element": "Te", "neighbours_ang": "2 Zn at 2.663, 2 Zn at 2.686", "bader_charge_e": -0.62}]}, "structure_r2SCAN": {"space_group": "Pnnm (58)", "cell_ang": [[4.323, 0.0, 0.0], [0.0, 6.114, 0.0], [0.0, 0.0, 62.661]], "atoms_ang": ["Zn 2.161 3.317 0.956", "Te -0.001 4.872 0.963", "Zn -0.001 0.260 3.192", "Te 2.161 1.815 3.182", "Zn 2.161 3.317 5.406", "Te -0.001 4.873 5.421", "Zn -0.001 0.260 7.654", "Te 2.161 1.814 7.628", "Zn 2.161 3.310 9.851", "Te -0.001 4.870 9.889", "Zn -0.001 0.316 12.092", "Te 2.161 1.844 12.079", "Zn 2.161 3.004 14.569", "Te -0.001 4.709 14.254", "Te -0.001 -0.118 16.769", "Zn 2.161 1.586 16.455", "Te 2.161 2.747 18.944", "Zn -0.001 4.275 18.932", "Te -0.001 -0.280 21.135", "Zn 2.161 1.281 21.172", "Te 2.161 2.776 23.395", "Zn -0.001 4.330 23.370", "Te -0.001 -0.282 25.603", "Zn 2.161 1.274 25.618", "Te 2.161 2.776 27.841", "Zn -0.001 4.331 27.832", "Te -0.001 -0.281 30.061", "Zn 2.161 1.274 30.068", "Te 2.161 2.776 32.294", "Zn -0.001 4.331 32.287", "Te -0.001 -0.281 34.513", "Zn 2.161 1.274 34.523", "Te 2.161 2.775 36.751", "Zn -0.001 4.331 36.736", "Te -0.001 -0.281 38.959", "Zn 2.161 1.273 38.985", "Te 2.161 2.777 41.219", "Zn -0.001 4.338 41.182", "Te -0.001 -0.311 43.410", "Zn 2.161 1.217 43.422", "Te 2.161 2.939 45.585", "Zn -0.001 4.643 45.900", "Zn -0.001 -0.053 47.785", "Te 2.161 1.652 48.100", "Zn 2.161 3.373 50.263", "Te -0.001 4.901 50.275", "Zn -0.001 0.253 52.503", "Te 2.161 1.813 52.466", "Zn 2.161 3.318 54.700", "Te -0.001 4.872 54.726", "Zn -0.001 0.260 56.949", "Te 2.161 1.815 56.934", "Zn 2.161 3.317 59.162", "Te -0.001 4.872 59.172", "Zn -0.001 0.260 61.398", "Te 2.161 1.815 61.391"]}, "notes_on_the_results": {"doubts": ["This boundary is only metastable. In the neutral, unstrained crystal its r²SCAN energy exceeds that of two free faces on its plane."]}, "run_times": ["r²SCAN relaxation of the perfect crystal, in the DFT code (2 atoms): 9 s on 8 vCPUs (AMD EPYC).", "a search of a boundary's structures on the learned potential PET-MAD (56 atoms): 42 s on 16 vCPUs (AMD EPYC).", "r²SCAN relaxation of a fault, with single points of it and of the perfect crystal, in the DFT code (56 atoms): 2,103 s on 16 vCPUs (Intel Xeon).", "r²SCAN relaxation of a fault under its strain or carriers, with single points of it and of the perfect crystal, in the DFT code (56 atoms): 1,065 s on 16 vCPUs (Intel Xeon).", "HSE06 single points on r²SCAN's structures, in the DFT code (56 atoms): 2,918 s on 16 vCPUs (Intel Xeon).", "PBEsol search for the perfect crystal's volume, in the DFT code (2 atoms): 5 s on 8 vCPUs (AMD EPYC).", "PBEsol single points on r²SCAN's structures, in the DFT code (56 atoms): 170 s on 16 vCPUs (AMD EPYC).", "LDA search for the perfect crystal's volume, in the DFT code (2 atoms): 3 s on 8 vCPUs (AMD EPYC).", "LDA single points on r²SCAN's structures, in the DFT code (56 atoms): 340 s on 16 vCPUs (Intel Xeon).", "TASK single points on r²SCAN's structures, in the DFT code (56 atoms): 247 s on 32 vCPUs (AMD EPYC)."]}